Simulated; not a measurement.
{"formula": "C10H12CuN2O8S2", "space_group": "P2_1/c", "property": "refractive index and optical absorption", "method": {"name": "r²SCAN+rVV10 by independent particles, moved to HSE06's gap, without excitons, local fields, phonons or spin–orbit coupling", "program": "dft", "known_error": "We have no test on magnets, and in our tests on 54 other crystals with direct gaps over 1.2 eV, it missed the refractive index measured below the gap by 3% on average."}, "notes": ["The onsets share the error of HSE06's gap. In our tests on nine magnetic oxides of copper, HSE06's gap was always wider than the measured one, by 1.4 eV on average.", "Coordinates of k are in the reciprocal axes of the conventional cell.", "The remaining notes are on the crystal's structure and ground state.", "r²SCAN binds monovalent Cu in oxides too weakly against divalent Cu and the metal, by about 0.1 eV for each Cu atom in our test against measurement. So it makes Cu₂O unstable against CuO and Cu, though the real one is stable.", "Without a U, the gap in r²SCAN+rVV10 of a compound with moments on an open d shell can be several times too narrow.", "r²SCAN+rVV10 can choose the wrong magnetic order, or give one to a crystal that really has none."], "caution": "Some of these results are doubtful; see the notes after them.", "structure": {"cell": {"a": 8.931, "b": 8.743, "c": 9.999, "beta": 119.63}, "sites": [["N", "4e", 0.1358, 0.0368, 0.2244], ["H", "4e", 0.0336, 0.6473, 0.783], ["H", "4e", 0.2167, 0.5148, 0.3991], ["H", "4e", 0.246, 0.2253, 0.1841], ["H", "4e", 0.2877, 0.5795, 0.5655], ["H", "4e", 0.4299, 0.1103, 0.6568], ["H", "4e", 0.4422, 0.2196, 0.9629], ["Cu", "2a", 0, 0, 0], ["C", "4e", 0.1258, 0.5544, 0.8275], ["C", "4e", 0.229, 0.5295, 0.9838], ["C", "4e", 0.2463, 0.1549, 0.2731], ["C", "4e", 0.3464, 0.0902, 0.5352], ["C", "4e", 0.3541, 0.1847, 0.4278], ["O", "4e", 0.0467, 0.7209, 0.0437], ["O", "4e", 0.2213, 0.0066, 0.9976], ["O", "4e", 0.2442, 0.5452, 0.246], ["O", "4e", 0.3572, 0.7404, 0.6689], ["S", "4e", 0.2161, 0.6487, 0.1214]], "relaxed_in": "r²SCAN+rVV10", "starting_structure": "a measured one from the Crystallography Open Database"}, "values": {"refractive_index_at_long_wavelengths": 1.67, "electronic_permittivity": 2.78, "refractive_index_at_589_nm": 1.69, "refractive_index_at_589_nm_by_polarisation": {"at 3° from a": 1.61, "along b": 1.67, "nearly perpendicular to the ab plane": 1.78}, "birefringence_at_long_wavelengths": 0.156, "birefringence_at_589_nm": 0.167, "abbe_number": 47, "onset_of_direct_absorption_at_1_per_μm_eV": 5.85, "onset_above_band_gap_eV": 1.49, "onset_of_direct_absorption_at_10_per_μm_eV": 6.24, "direct_absorption_at_589_nm_per_μm": 0, "efficiency_of_an_ideal_solar_cell_0.5_μm_thick_by_direct_absorption_percent": 0.0}, "ground_state": {"method": "r²SCAN+rVV10", "program": "dft", "energy_above_hull_meV_per_atom": 223, "magnetic_order": "ferromagnetic", "kind_of_order_is_decided_in_this_method": false}, "notes_on_the_results": {"notes": ["Every transition is moved up by 2.52 eV, which makes the least direct gap 4.56 eV, as in HSE06. The band gap in HSE06 is 4.36 eV, and without a phonon or the flip of a spin nothing is absorbed between the two.", "The transition across r²SCAN+rVV10's least direct gap, at a point near k = (0.16, 0, −0.34), is forbidden or nearly so: its Kane energy 2|p|²/m is under 0.01 eV. The first transition at that point whose mean Kane energy is 1 eV or more lies 2.49 eV higher.", "Direct absorption that is under 1 per μm, but can still matter in a thick piece, begins at the least direct gap of 4.56 eV.", "Some polarisation reaches 1 per μm at 5.48 eV, and at 6.04 eV all of them do, a spread of 0.57 eV. The first polarisation lies at 19° from c and the last at 40° from a, 60° apart. In between, the strongest absorption falls back to 0.55 per μm, at 5.61 eV.", "Up to 12 eV, the mean ε₂, smoothed by 0.1 eV, has peaks of 0.72 at 6.4 eV, 4.2 at 7.1 eV, 5.1 at 7.7 eV and 2.3 at 8.3 eV.", "The shift exceeds the gap that it corrects, so the strength of the absorption near the edge is uncertain. Where that absorption is strong, the index is uncertain too, even at long wavelengths. In a magnet one shift for all transitions is crude, and those within an ion's own shell, which colour many such crystals, are missing. Local fields would lower the index and the absorption most for light polarised perpendicular to its layers. In our tests on four layered semiconductors, that index less the one within the layers was 0.2 to 0.6 too high, so a large birefringence may be half the real one, and a small one many times too small or of the wrong sign.", "The remaining notes are on the crystal's structure and ground state.", "The magnetic order is undecided, since the lowest states are too close to rank with confidence.", "The gap depends on the order: in r²SCAN+rVV10 and on the same k-points, another state, with opposed spins and no net moment, has a gap that is 0.06 eV wider."]}, "run_times": {"this_property": ["HSE06 single point with band energies (70 atoms, 20 k-points, bands at 8 k-points, spin-polarised): 1.8 min on 32 vCPUs (AMD EPYC).", "r²SCAN+rVV10 single point with independent-particle optics (70 atoms, 72 k-points, 308 bands, k·p interpolation between the k-points, spin-polarised): 3.0 min on 16 vCPUs (AMD EPYC).", "r²SCAN+rVV10 single point with independent-particle optics (70 atoms, 72 k-points, 1 k-point for the optics, 90 empty bands, spin-polarised): 2.3 min on 16 vCPUs (AMD EPYC).", "Together these used 2.4 vCPU-hours."]}}